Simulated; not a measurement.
{"formula": "BeTe", "space_group": "F-43m", "property": "relaxed structure and ground state", "method": {"name": "BLYP", "program": "dft", "in_general": "The crystal is relaxed with density functional theory in a plane-wave PAW code, using BLYP, a GGA functional, with spin. DFT starts from a learned potential's guess (PET-MAD or PET-OMat) where that lies near the starting structure, and from the starting structure too where the guess goes far. A few collinear magnetic orders are tried wherever a moment survives, and the relaxation keeps the starting symmetry unless such an order lowers it. All this is at 0 K, for perfectly ordered crystals, without zero-point energy, spin–orbit coupling, a Hubbard U or long-range dispersion forces.", "caveats": ["Spin–orbit coupling, which is left out, may narrow this gap. In our tests on 257 tellurides, pooled over methods from PBE and r²SCAN to hybrids and G₀W₀, it took 0.2 eV off the gap in the median, and up to 0.6."]}, "values": {"volume_Å3_per_atom": 23.78, "density_g_per_cm3": 4.77, "formation_energy_eV_per_atom": -0.46, "band_gap_eV": 2.38, "least_direct_gap_eV": 3.5, "magnetic_order": "none"}, "structure": {"cell": {"a": 5.751}, "sites": [["Be", "4a", 0, 0, 0], ["Te", "4c", 0.25, 0.25, 0.25]], "relaxed_in": "BLYP", "starting_structure": "a calculated one from the Materials Project", "before_relaxation": {"space_group": "F-43m", "cell": {"a": 5.663}, "sites": [["Be", "4a", 0, 0, 0], ["Te", "4c", 0.25, 0.25, 0.25]]}}, "notes_on_the_results": {"notes": ["Relaxed BeTe: space group F-43m, 2 atoms in the primitive cell, 23.78 Å³ per atom, 4.77 g/cm³", "Neighbours: Be has 4 Te at 2.49 Å [BeTe₄ tetrahedron]. Te has 4 Be at 2.49 Å.", "Formation energy: −0.460 eV per atom, from hcp Be (space group P6_3/mmc) and trigonal Te (space group P3_121).", "Magnetism: no moments survive from a start with parallel spins.", "Band gap (BLYP): 2.38 eV, indirect, from Γ to X. The least direct gap is 3.50 eV, at Γ. Spin–orbit coupling, which is left out, may narrow this gap. In our tests on 257 tellurides, pooled over methods from PBE and r²SCAN to hybrids and G₀W₀, it took 0.2 eV off the gap in the median, and up to 0.6."]}, "run_times": {"this_calculation": ["BLYP single point, 2 runs (2 atoms): 1 s (6×6×6 k-mesh, spin-polarised) and 1 s (9×9×9 k-mesh) on 4 vCPUs (Intel Xeon).", "BLYP relaxation (2 atoms, 6×6×6 k-mesh, 5 steps): 2 s on 4 vCPUs (Intel Xeon).", "BLYP single point with band energies, 2 runs (2 atoms, 6×6×6 k-mesh): 1 s (bands at 52 k-points) and 1 s (bands at 5 k-points) on 4 vCPUs (Intel Xeon).", "Together these used 24 vCPU-seconds."]}}